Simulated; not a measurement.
{"formula": "BaIn2Se4", "space_group": "Fddd", "property": "point defect", "of": {"defect": "In on Ba's site", "site": ["Ba", "8a", 0.125, 0.125, 0.125]}, "method": {"name": "HSE06 supercell at one k-point, with the atoms held where r²SCAN+rVV10 left them after a search in PBEsol, and corrected for its size", "program": "VASP 6.6.1, with our DFT code for the band gap and the permittivities, and pydefect 0.10.1 for the correction"}, "notes": ["Charges from +1 to −1 were calculated, in a supercell of 56 atoms whose images lie 13.2 Å apart. There, at one mean-value k-point, away from Γ, VASP relaxed 15 defect structures with PBEsol, and then, with r²SCAN+rVV10, the best at each charge that the defect held. A relaxation stops, often at its first step in the second functional, once it is predicted to gain under 4 meV more in the first or 8 meV in the second, and that gain is counted. One that runs out of steps may have up to 50 meV left. The size correction (after Kumagai and Oba) uses a static permittivity of 8.0 to 10.6 by axis. Of three sites it is on the one that is lowest at a charge of +1, by 0.01 and 0.09 eV in PBEsol. Its other charges were started only there, and on another site its levels may differ.", "Only the nearest neighbours are listed, so longer bonds may be left out.", "The remaining notes are on the crystal's structure and ground state.", "The gap in r²SCAN+rVV10 is typically 20 to 30% too narrow, by our tests."], "caution": "Some of these results are doubtful; see the notes after them.", "structure": {"origin_choice": 2, "cell": {"a": 13.639, "b": 22.529, "c": 22.768}, "sites": [["Ba", "8a", 0.125, 0.125, 0.125], ["Ba", "8b", 0.125, 0.125, 0.625], ["Ba", "16g", 0.125, 0.125, 0.3726], ["In", "32h", 0.0868, 0.3043, 0.2498], ["In", "32h", 0.1245, 0.2613, 0.7507], ["Se", "32h", 0.001, 0.25, 0.3372], ["Se", "32h", 0.0014, 0.2504, 0.6633], ["Se", "32h", 0.0043, 0.0927, 0.2488], ["Se", "32h", 0.0166, 0.0853, 0.7512]], "relaxed_in": "r²SCAN+rVV10", "starting_structure": "a calculated one from the Materials Project"}, "values": {"host_band_gap_eV": 2.67, "stable_charges": [1, 0, -1], "transition_levels": [{"charges": "+1/0", "above_valence_band_eV": 1.1, "below_conduction_band_eV": 1.57}, {"charges": "0/-1", "above_valence_band_eV": 1.29, "below_conduction_band_eV": 1.38}]}, "ground_state": {"method": "r²SCAN+rVV10", "program": "our DFT code", "energy_above_hull_meV_per_atom": 0, "magnetic_order": "none"}, "notes_on_the_results": {"notes": ["VASP then ran HSE06 on three of the defect's structures and on the perfect cell, with the atoms held. Those are the states that were stable in r²SCAN or might become so, and the hybrid hasn't tested any other charge. The valence-band top is the perfect cell's highest level, moved by r²SCAN's step from its k-point to the true top, and the gap of 2.7 eV is HSE06's by our DFT code.", "As the Fermi level rises through the gap, the defect's charge goes from +1 to 0, then −1. (+1/0) lies 1.10 eV above the valence-band top and 1.57 eV below the conduction-band bottom. (0/−1) lies 1.29 eV above the valence-band top and 1.38 eV below the conduction-band bottom.", "Counting from the valence-band top, the study from r²SCAN+rVV10's energies, in the same gap, has (+1/0) at 1.03 eV; (0/−1) at 1.31 eV.", "At a charge of +1, it has 6 Se at 2.70 to 3.43 Å, where Ba had 8 Se at 3.34 to 3.41 Å (of which 2 Se are now 4.21 Å away), and lies 0.9 Å off the site. At a charge of 0, with one unpaired electron and 49% of the atoms' spin on one In, it has 6 Se at 2.90 to 3.34 Å, where Ba had 8 Se at 3.34 to 3.41 Å (of which 2 Se are now 3.91 Å away), and lies 0.6 Å off the site. At a charge of −1, it has 8 Se at 3.29 to 3.45 Å, where Ba had 8 Se at 3.34 to 3.41 Å.", "The charge 0 is stable by only 0.09 eV, which is within this method's error, so it may not be stable at all. HSE06 often makes so wide a gap too narrow, by a few tenths of an eV or, in the widest, by over 2 eV, so levels may lie further from one edge or both than is given, and one just inside the true gap may be missed."], "on_the_method": {"known_error": "This sort of defect wasn't checked systematically, but donors' levels deeper than 0.1 eV were 0.3 eV from measured ones on average, and anion vacancies' 0.5 eV."}}, "run_times": {"this_property": ["Our DFT code, r²SCAN single point, 2 runs (56 atoms): 13 s (9 k-points) and 30 s (3×3×3 k-mesh) on 16 vCPUs (AMD EPYC).", "Our DFT code, r²SCAN single point with band energies, 3 runs (56 atoms): from 22 s (9 k-points, bands at 4 k-points) to 35 s (3×3×3 k-mesh, bands at 4 k-points) on 16 vCPUs (AMD EPYC), summing to 90 s.", "Our DFT code, HSE06 single point (56 atoms, 3 k-points): 6.6 min on 32 vCPUs (AMD EPYC).", "Our DFT code, r²SCAN DFPT Γ-point phonons, permittivity and Born charges with their ground state (56 atoms, 2×2×2 k-mesh, further k-points of its own for the field's response): 9.4 min on 16 vCPUs (AMD EPYC).", "pydefect, finite-size charge corrections, 15 runs: 1 to 3 s each on 4 vCPUs (AMD EPYC), summing to 30 s.", "Its runs, timed or not, include those on the perfect crystal, and the semilocal search for the defect's structures."]}}